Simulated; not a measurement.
{"formula": "BaCrP2O7", "space_group": "P-1", "property": "Bader charges", "method": {"name": "r²SCAN+U (U = 1 eV on Cr), with Bader's analysis of the density", "program": "our DFT code", "known_error": "In our tests on over 100 crystals, our DFT code's and VASP's mean charges of an element differed by 0.01 e in the median, and by about 0.3 e at most, in perchlorates, where our DFT code's match a calculation with all the electrons."}, "notes": ["Sites are numbered by element in the order of the structure's list, and are given only where an element's atoms differ by 0.05 e or more.", "A Bader charge is not an oxidation state: in a salt it's usually smaller, and in an alloy it also counts how the atoms share the space.", "Our own script averages the atoms' charges, and gives any maximum of the density on a bond between two like atoms of a non-metal or metalloid to those atoms.", "The remaining notes are on the crystal's structure and ground state.", "In our tests on oxides, the gap in r²SCAN with a U missed measured ones by 0.5 eV on average, and was about as often too wide as too narrow.", "r²SCAN+U can choose the wrong magnetic order, or give one to a crystal that really has none."], "values": {"mean_charges_e": {"Ba": 1.71, "Cr": 1.53, "P": 3.86, "O": -1.57}, "charges_of_unlike_sites_e": {"O1": -1.56, "O2": -1.56, "O3": -1.57, "O4": -1.62, "O5": -1.57, "O6": -1.55, "O7": -1.55}, "mean_basin_volumes_Å3": {"Ba": 23.7, "Cr": 11.6, "P": 2.8, "O": 14.9}}, "structure": {"cell": {"a": 5.367, "b": 7.341, "c": 7.6, "alpha": 76.59, "beta": 90.27, "gamma": 86.14}, "sites": [["Ba", "2i", 0.2226, 0.229, 0.4273], ["Cr", "2i", 0.2052, 0.3509, 0.8998], ["P", "2i", 0.2762, 0.8232, 0.9022], ["P", "2i", 0.2865, 0.7352, 0.2897], ["O", "2i", 0.0643, 0.6117, 0.3006], ["O", "2i", 0.0679, 0.6869, 0.907], ["O", "2i", 0.2345, -0.0002, 0.7591], ["O", "2i", 0.2645, 0.8818, 0.0956], ["O", "2i", 0.2749, 0.8469, 0.4333], ["O", "2i", 0.4675, 0.2806, 0.1014], ["O", "2i", 0.4665, 0.3833, 0.7031]], "relaxed_in": "r²SCAN+U (U = 1 eV on Cr)", "starting_structure": "a measured one from the Crystallography Open Database"}, "ground_state": {"method": "r²SCAN+U", "program": "our DFT code", "energy_above_hull_meV_per_atom": 1, "magnetic_order": "antiferromagnetic"}, "run_times": {"this_property": ["Our DFT code, r²SCAN+U single point with Bader charges (44 atoms, 72 k-points, spin-polarised): 62 s on 16 vCPUs (AMD EPYC)."]}}